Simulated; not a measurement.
{"formula": "PbUS3", "space_group": "Pnma", "property": "plasma frequency and Fermi velocity", "method": {"name": "r²SCAN+rVV10", "program": "The DFT code and BoltzTraP2 26.3.1", "known_error": "In our tests on 28 metals, its plasma frequencies missed the measured ones by 13% in the median and were mostly too high, most of all in the magnets Fe and FeSn, at 1.7 and 2.6 times the measured."}, "notes": ["BoltzTraP2 interpolated the bands from 781 irreducible k-points. The sums over the Fermi surface are at 300 K, without spin–orbit coupling. The plasma frequency is Drude's, unscreened. All electrons are taken to have one mean free path λ, which isn't calculated. Correlations that make electrons heavier are left out.", "In reality an actinide's 5f bands are much changed by spin–orbit coupling and by correlation, which are left out, so these figures are only a rough guide wherever those bands reach the Fermi level.", "These are the figures of the magnetic order that is given, and can change much with that order.", "The remaining notes are on the crystal's structure and ground state.", "A partly filled 5f shell has several states in r²SCAN, and a calculation can end in one that is up to 0.1 eV per atom above the lowest, with another gap and another ranking of the magnetic orders.", "The ground state's moments on uranium are the spins alone, without the orbital moments that spin–orbit coupling brings. The real moments on uranium, and their order, may be quite different, or they may vanish.", "r²SCAN puts the filled 5f levels of uranium too high and the empty ones too low, which can close a gap, and then makes its magnetic order unreliable.", "r²SCAN+rVV10 can give a metal moments that are too large, or that the real one lacks, and can choose the wrong order."], "caution": "Some of these results are doubtful; see the notes after them.", "structure": {"cell": {"a": 9.581, "b": 4.071, "c": 13.824}, "sites": [["Pb", "4c", 0.0165, 0.25, 0.1686], ["U", "4c", 0.1756, 0.25, 0.5456], ["S", "4c", 0.1613, 0.25, 0.9851], ["S", "4c", 0.3, 0.25, 0.7159], ["S", "4c", 0.4935, 0.25, 0.1054]], "relaxed_in": "r²SCAN+rVV10", "starting_structure": "a calculated one from the Alexandria database"}, "values": {"plasma_frequency_eV": 0.98, "rms_fermi_velocity_1e5_m_per_s": 1.7, "resistivity_times_mean_free_path_1e-16_ohm_m2": 121, "lowest_plasma_frequency_eV": 0.07, "highest_plasma_frequency_eV": 1.66, "resistivity_times_mean_free_path_along_best_axis_1e-16_ohm_m2": 42.6, "resistivity_times_mean_free_path_along_worst_axis_1e-16_ohm_m2": null, "spin_polarisation_of_current_percent": 100}, "ground_state": {"method": "r²SCAN+rVV10", "program": "dft", "energy_above_hull_meV_per_atom": 60, "magnetic_order": "ferromagnetic", "kind_of_order_is_decided_in_this_method": false}, "notes_on_the_results": {"notes": ["The plasma frequency is 1.66 eV along b, 0.31 along a and 0.07 along c, with a root mean square of 0.98.", "The resistivity times λ is 42.6 × 10⁻¹⁶ Ω m² along b, 906 along a and 4300 along c, with a harmonic mean of 121. A product of over 999 isn't given as a value, since it is only rough, and the k-mesh's noise can make it far too low.", "The mean plasma frequency is 0.98 eV for the majority spin and 0.00 eV for the minority spin, which add in squares. In these sums the two spins have 0.34 and 0.00 states per eV and atom. With one relaxation time, the current's spin polarisation is 100%, in favour of the majority spin.", "A plasma frequency under 0.2 eV may be mostly the k-mesh's noise.", "Its free electrons move almost only along one direction. Such a metal often opens a gap by a Peierls distortion, which needs a larger cell or less symmetry than the relaxation allows.", "The remaining notes are on the crystal's structure and ground state.", "The magnetic order is undecided, since the lowest states are too close to rank with confidence.", "A distortion to a lower symmetry strains the crystal by up to 0.5% and shifts atoms by up to 0.06 Å, which is averaged out in the structure that is given."]}, "run_times": {"this_property": ["r²SCAN+rVV10 single point with band energies, 8 runs (20 atoms, 192 k-points, spin-polarised): from 3.0 min (bands at 46 k-points) to 15 min (bands at 391 k-points) on 16 vCPUs, summing to 71 min.", "BoltzTraP2, band interpolation and Boltzmann transport, 4 runs (20 atoms, 10 bands): from 2 s (288 irreducible k-points) to 6 s (781 irreducible k-points) on 4 vCPUs (AMD EPYC), summing to 14 s.", "Together these used 19 vCPU-hours."]}}